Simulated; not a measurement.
{"formula": "CaPdSeO6", "space_group": "P312", "property": "large polarons", "method": {"name": "r²SCAN, by Fröhlich's model and Feynman's solution of it, from the band masses, the Born charges and the vibrations at Γ", "program": "dft", "known_error": "In our tests on six simple semiconductors and halides, the electrons' coupling lay within 20% of the value that follows from measurements in five (listed by Devreese, arXiv:cond-mat/0004497) and was half of it in CuCl (whose measured phonon we took from memory), and holes, edges of d or f bands and compounds of Pb, Bi or Po weren't tested."}, "notes": ["Spin–orbit coupling is left out. Where an edge is made of the levels of Se, other than s levels, it can change that carrier's mass severalfold, and the other values change with the mass.", "Masses are in electron masses, at the polar phonons' energy from each band edge, and α is the Fröhlich coupling. The model leaves out short-range forces, which can trap a carrier whatever its α.", "Here k is in the reciprocal vectors of the cell that is given.", "The remaining notes are on the crystal's structure and ground state.", "In our tests on compounds of Rh, Ir, Pd, Pt or Au with oxygen or a halogen, the gap in r²SCAN was typically 30 to 50% narrower than HSE06's, which may itself be too wide."], "caution": "Some of these results are doubtful; see the notes after them.", "values": {"electron_frohlich_coupling": 3.2, "electron_polaron_binding_meV": 197, "electron_polaron_mass_m_e": 7.1, "hole_frohlich_coupling": 3.61, "hole_polaron_binding_meV": 228, "hole_polaron_mass_m_e": 13, "mean_longitudinal_polar_phonon_meV": 60}, "structure": {"cell": {"a": 4.998, "c": 5.026}, "sites": [["Ca", "1a", 0, 0, 0], ["Pd", "1d", "1/3", "2/3", 0.5], ["Se", "1f", "2/3", "1/3", 0.5], ["O", "6l", 0.3812, 0.0272, 0.7058]], "relaxed_in": "r²SCAN", "starting_structure": "a calculated one from the Alexandria database"}, "ground_state": {"method": "r²SCAN", "program": "dft", "energy_above_hull_meV_per_atom": 60, "magnetic_order": "none"}, "notes_on_the_results": {"notes": ["ε∞ is 4.93 and ε₀ is 10.4, and 1/ε∞ − 1/ε₀, as a mean over directions, is 0.110. The longitudinal polar modes that screen most lie between 27 and 87 meV. One mean stands for them only roughly.", "Electrons, at a point near k = (0.67, −0.33, 0.25): the conductivity mass is 3.5, and α uses ⟨√m⟩² = 3.3. Summed over the polar modes, α is 3.20, and with a mean phonon of 59 meV the length √(ħ/2mω) is 4.4 Å. The polaron is bound by 197 meV, and its mass is 7.1. So heavy a carrier, with so short a length, may really be a small polaron, which this model doesn't describe.", "Holes, at a point near k = (0.33, 0.33, 0.04): the conductivity mass is 5.5, and α uses ⟨√m⟩² = 4.7. Summed over the polar modes, α is 3.61, and with a mean phonon of 60 meV the length √(ħ/2mω) is 3.7 Å. The polaron is bound by 228 meV, and its mass is 13. So heavy a carrier, with so short a length, may really be a small polaron, which this model doesn't describe.", "Each band within 0.12 eV of an edge is calculated out to 0.4 Å⁻¹ from it, and interpolated smoothly between the calculated directions. The conductivity mass is from the carriers' mean squared speed in those bands, by Boltzmann's weights. Their kT is set to two fifths of the phonons' energy, so that a parabolic band's current would be carried at that energy.", "For the coupling and the range of masses, a band is taken as a parabola in each direction, which understates α and the polaron's mass where it flattens further out. Where it doesn't reach the phonons' energy, the parabola is fitted where it comes nearest to that, and is rough. In the coupling, a split-off band counts by its Boltzmann factor at 300 K, or is left out if it's over 0.04 eV away and flat in some direction. A polaron's mass is the conductivity mass times the factor that Feynman's whole solution gives for the ellipsoid that best fits its band."]}, "run_times": {"this_property": ["r²SCAN DFPT Γ-point phonons, permittivity and Born charges with their ground state (9 atoms, 150 k-points, further k-points of its own for the field's response): 22 s on 16 vCPUs (AMD EPYC).", "r²SCAN single point with band energies, 4 runs (9 atoms, 96 k-points): from 6 s (bands at 1 k-point) to 16 s (bands at 71 k-points) on 4 vCPUs (AMD EPYC), summing to 38 s.", "Together these used 8.4 vCPU-minutes."]}}